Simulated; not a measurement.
{"formula": "Sc2AgZn3", "space_group": "Pmm2", "property": "electric field gradients and quadrupole couplings", "method": {"name": "r²SCAN", "program": "dft", "known_error": "In our tests on 74 crystals, 83 quadrupole couplings of various elements lay typically 10% from the measured ones, and within 25% four times in five, though small ones can be far off."}, "notes": ["The gradients are for atoms at rest. Vzz is the tensor's principal value of largest size. A coupling is the size of eQVzz/h, for the isotope's tabulated quadrupole moment Q (Stone, IAEA, INDC(NDS)-0833, 2021). A site's number counts its element's sites in the structure's order."], "caution": "Some of these results are doubtful; see the notes after them.", "structure": {"cell": {"a": 3.165, "b": 4.378, "c": 7.653}, "sites": [["Sc", "1a", 0, 0, 0], ["Sc", "1b", 0, 0.5, 0.5036], ["Ag", "1c", 0.5, 0, 0.3365], ["Zn", "1c", 0.5, 0, 0.6752], ["Zn", "1d", 0.5, 0.5, 0.1598], ["Zn", "1d", 0.5, 0.5, 0.8343]], "relaxed_in": "r²SCAN", "starting_structure": "a guess, made by putting other elements into a known structure and scaling its cell"}, "values": {"sites": {"Sc1": {"Vzz_1e21_V_per_m2": -1.98, "asymmetry": 0.16, "Vzz_axis": "along a (towards a neighbouring Sc)", "isotope": "45Sc", "quadrupole_coupling_size_MHz": 10.5, "highest_NQR_line_MHz": 2.25}, "Sc2": {"Vzz_1e21_V_per_m2": -1.52, "asymmetry": 0.33, "Vzz_axis": "along a (towards a neighbouring Sc)", "isotope": "45Sc", "quadrupole_coupling_size_MHz": 8.07, "highest_NQR_line_MHz": 1.71}, "Ag": {"Vzz_1e21_V_per_m2": 14.0, "asymmetry": 0.17}, "Zn1": {"Vzz_1e21_V_per_m2": 7.54, "asymmetry": 0.16, "isotope": "67Zn", "quadrupole_coupling_size_MHz": 22.3, "highest_NQR_line_MHz": 6.64}, "Zn2": {"Vzz_1e21_V_per_m2": 8.2, "asymmetry": 0.07, "isotope": "67Zn", "quadrupole_coupling_size_MHz": 24.2, "highest_NQR_line_MHz": 7.25}, "Zn3": {"Vzz_1e21_V_per_m2": 7.18, "asymmetry": 0.01, "isotope": "67Zn", "quadrupole_coupling_size_MHz": 21.2, "highest_NQR_line_MHz": 6.35}}}, "ground_state": {"method": "r²SCAN", "program": "dft", "energy_above_hull_meV_per_atom": 38, "magnetic_order": "none"}, "notes_on_the_results": {"notes": ["At Ag, Zn1, Zn2 and Zn3, a coarser mesh of k-points may change the gradient by up to a quarter, or by 0.04 × 10²¹ V/m² where it is small."]}, "run_times": {"this_property": ["r²SCAN single point with electric field gradients (6 atoms, 3,744 k-points): 28 s on 16 vCPUs (AMD EPYC).", "r²SCAN single point with electric field gradients (6 atoms, 1,680 k-points): 96 s on 4 vCPUs (Intel Xeon).", "Together these used 14 vCPU-minutes."]}}